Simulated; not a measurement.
{"material": "VRh on ZnTe(001)", "family": "metallic compounds on III–V and II–VI semiconductors", "design": {"semiconductor": "ZnTe", "face": "(001)", "contact": "VRh"}, "name": "VRh on ZnTe(001)", "semiconductor": "ZnTe", "semiconductor_face": "(001)", "contact": "VRh", "contact_structure": "relaxed from COD 1523175", "contact_space_group": "P4/mmm", "spin": "none, so any magnetic order is left out", "terminating_element": null, "segregated_element": null, "method": "Periodic cells of alternating semiconductor and contact, each with two interfaces and its own orientation of the contact, which takes the strain. The learned potential PET-MAD chose each cell's endings and arrangement. Our DFT code then relaxed all but the semiconductor's middle in r²SCAN (PAW, 480 eV). A barrier joins r²SCAN's Fermi level to the bulk's HSE06 band edges through the electrostatic potential in that middle, with spin–orbit coupling in the valence edge. It and the interface energy are means of the cell's two interfaces. The interface energy is against the bulk semiconductor and the strained contact, whose strain energy is the learned potential's, at the chemical potentials given, which are in the middle of any range that is left free, and against the pure element for any added atoms. That with no reservoir has each cell at the potentials that favour it least, of those that the two crystals allow. A relaxation has settled once its forces are under 0.12 eV/Å and the next step promises under 0.03 eV, or once they are under 0.35 eV/Å and two steps have gained under 0.03 eV.", "check_against_measurements": {"summary": "This method failed its comparison with measurements on such contacts. Against 47 published barriers of cleanly laid contacts on III–V crystals, nearly all pure metals and two on an antimony-covered face, it was 0.30 eV off (root mean square), and 0.19 eV too low on average. The difference between two contacts on one crystal was 0.22 eV off, which is worse than the 0.17 eV of predicting none, though the difference between two semiconductors under one metal did beat that. These compounds, the ordered alloys and interface energies are unchecked. So these values are this method's, and aren't known to be a real contact's.", "properties": {}}, "notes": ["with one cell, the barrier is that of the arrangement found, and another search could give a different one", "every interface is clean and at 0 K; the search lets the outer 3 to 4 Å of each crystal mix, which for a reactive metal can take up most or all of the contact, as that may be only 11 Å thick", "the search is short and can miss the lowest arrangement, and the barriers have no image lowering or band bending", "the k-mesh is shifted to leave out the zone's centre, so states at a band's very edge aren't sampled; a negative barrier means that the Fermi level lies in the band, and its size is rough", "VASP supplied the band edges' small steps from the k-mesh to the true extrema, and the spin–orbit shift", "the comparison with measurements above has no II–VI crystal; in a separate one, electron barriers on ZnS, ZnTe and CdTe were nearly 0.4 eV too low"], "electron_barrier_eV": 1.46, "hole_barrier_eV": 0.5, "hse06_band_gap_eV": 1.96, "interface_energy_J_per_m2": 0.94, "interface_energy_with_no_reservoir_J_per_m2": 1.73, "values_are": "means over the cells", "cells_without_a_result": 0, "barrier_standard_error_eV": 0.14, "barrier_standard_error_is": "from the 0.14 eV by which such a contact's cells usually scatter", "chemical_potentials_against_the_elements_eV": {"Zn": -0.57, "Te": -0.57, "V": -0.4, "Rh": -0.4}, "cells": [{"contact_face": "(001)", "contact_strains_percent": [0.6, 0.6], "area_angstrom2": 37.4, "formula": "Rh25Te14V20Zn17", "electron_barrier_eV": 1.46, "hole_barrier_eV": 0.5, "interface_energy_J_per_m2": 0.94, "rough_electron_barriers_at_the_semiconductors_upper_and_lower_faces_from_the_field_in_its_middle_eV": [1.52, 1.39], "k_mesh": [4, 4, 1], "largest_force_eV_per_angstrom": 0.117, "relaxation_settled": true, "thickest_mixed_layer_angstrom": 0.0, "contact_atoms": 45, "contact_atoms_over_3.6_angstrom_from_the_semiconductors": 29, "structure_from_the_learned_potential": {"lattice_angstrom": [[4.324, 4.324, 0.0], [-4.324, 4.324, 0.0], [-1.139, 0.33, 37.671]], "species": ["V", "V", "V", "V", "V", "Rh", "Rh", "Rh", "Rh", "Rh", "Zn", "Zn", "Zn", "Zn", "Te", "Te", "Te", "Zn", "Zn", "Te", "Te", "Zn", "Zn", "Te", "Te", "Zn", "Zn", "Te", "Te", "Zn", "Zn", "Te", "Te", "Zn", "Zn", "Te", "Te", "Zn", "Te", "Zn", "Zn", "Rh", "Rh", "Rh", "Rh", "Rh", "V", "V", "V", "V", "V", "Rh", "Rh", "Rh", "Rh", "Rh", "V", "V", "V", "V", "V", "Rh", "Rh", "Rh", "Rh", "Rh", "V", "V", "V", "V", "V", "Rh", "Rh", "Rh", "Rh", "Rh"], "cartesian_positions_angstrom": [[-2.18, 4.393, -12.829], [-1.277, 6.959, -12.791], [1.271, 6.069, -12.766], [0.504, 3.477, -12.757], [-0.422, 0.83, -12.768], [-0.44, 5.203, -11.095], [0.469, 7.811, -11.068], [-1.282, 2.633, -11.131], [1.314, 1.739, -11.069], [2.177, 4.345, -10.986], [1.244, 5.964, -9.282], [-1.222, 7.049, -9.268], [-0.524, 0.944, -9.252], [0.539, 3.439, -9.24], [-2.145, 4.328, -9.133], [0.0, 2.165, -6.891], [-0.0, 6.484, -6.877], [2.162, 6.486, -5.35], [2.162, 2.162, -5.35], [-2.162, 4.324, -3.822], [2.162, 4.324, -3.822], [4.324, 4.324, -2.293], [0.0, 4.324, -2.293], [0.0, 2.162, -0.764], [0.0, 6.486, -0.764], [2.162, 6.486, 0.764], [2.162, 2.162, 0.764], [-2.162, 4.324, 2.293], [2.162, 4.324, 2.293], [4.324, 4.324, 3.822], [0.0, 4.324, 3.822], [0.0, 2.162, 5.35], [0.0, 6.486, 5.35], [2.134, 6.36, 6.883], [2.204, 2.157, 6.889], [1.96, 4.277, 8.46], [-2.14, 4.272, 8.355], [-0.527, 3.634, 10.511], [-0.027, 6.499, 10.622], [-3.223, 4.921, 10.664], [2.87, 5.395, 10.685], [-2.429, 2.946, 12.34], [1.032, 4.676, 12.425], [0.159, 2.086, 12.453], [-1.558, 5.537, 12.53], [3.632, 3.796, 12.594], [2.749, 5.68, 14.146], [-3.26, 4.598, 14.16], [1.84, 2.958, 14.124], [-0.723, 3.81, 14.178], [0.283, 6.319, 14.169], [1.046, 4.672, 15.968], [0.177, 2.078, 15.931], [3.627, 3.808, 15.851], [-1.56, 5.542, 15.918], [-2.414, 2.94, 16.087], [-0.613, 3.833, 17.73], [2.815, 5.417, 17.729], [1.936, 2.934, 17.729], [-3.325, 4.75, 17.723], [0.061, 6.432, 17.722], [1.038, 4.674, 19.517], [0.176, 2.074, 19.54], [3.63, 3.809, 19.599], [-1.555, 5.539, 19.541], [-2.419, 2.941, 19.374], [-0.746, 3.796, 21.295], [2.728, 5.627, 21.295], [1.866, 2.94, 21.312], [-3.231, 4.61, 21.303], [0.239, 6.391, 21.3], [1.035, 4.676, 23.083], [0.168, 2.08, 23.062], [3.627, 3.811, 23.022], [-1.552, 5.539, 23.076], [-2.42, 2.942, 23.169]]}, "structure_relaxed_in_r2scan": {"lattice_angstrom": [[4.324, 4.324, 0.0], [-4.324, 4.324, 0.0], [-1.144, 0.358, 37.744]], "species": ["V", "V", "V", "V", "V", "Rh", "Rh", "Rh", "Rh", "Rh", "Zn", "Zn", "Zn", "Zn", "Te", "Te", "Te", "Zn", "Zn", "Te", "Te", "Zn", "Zn", "Te", "Te", "Zn", "Zn", "Te", "Te", "Zn", "Zn", "Te", "Te", "Zn", "Zn", "Te", "Te", "Zn", "Te", "Zn", "Zn", "Rh", "Rh", "Rh", "Rh", "Rh", "V", "V", "V", "V", "V", "Rh", "Rh", "Rh", "Rh", "Rh", "V", "V", "V", "V", "V", "Rh", "Rh", "Rh", "Rh", "Rh", "V", "V", "V", "V", "V", "Rh", "Rh", "Rh", "Rh", "Rh"], "cartesian_positions_angstrom": [[-2.16, 4.342, -12.867], [-1.297, 6.948, -12.772], [1.297, 6.057, -12.764], [0.452, 3.454, -12.764], [-0.448, 0.871, -12.766], [-0.462, 5.197, -11.101], [0.466, 7.799, -11.096], [-1.292, 2.636, -11.092], [1.296, 1.714, -11.084], [2.164, 4.337, -11.019], [1.206, 5.943, -9.275], [-1.207, 7.048, -9.277], [-0.551, 0.941, -9.237], [0.556, 3.406, -9.236], [-2.158, 4.327, -9.14], [0.0, 2.17, -6.883], [-0.0, 6.496, -6.862], [2.162, 6.486, -5.35], [2.162, 2.162, -5.35], [-2.162, 4.324, -3.822], [2.162, 4.324, -3.822], [4.324, 4.324, -2.293], [0.0, 4.324, -2.293], [0.0, 2.162, -0.764], [0.0, 6.486, -0.764], [2.162, 6.486, 0.764], [2.162, 2.162, 0.764], [-2.162, 4.324, 2.293], [2.162, 4.324, 2.293], [4.324, 4.324, 3.822], [0.0, 4.324, 3.822], [0.0, 2.162, 5.35], [0.0, 6.486, 5.35], [2.128, 6.358, 6.878], [2.212, 2.16, 6.882], [1.934, 4.271, 8.44], [-2.131, 4.279, 8.338], [-0.498, 3.621, 10.443], [-0.029, 6.507, 10.562], [-3.244, 4.94, 10.612], [2.837, 5.427, 10.638], [-2.458, 2.965, 12.355], [1.004, 4.705, 12.402], [0.147, 2.107, 12.431], [-1.573, 5.557, 12.469], [3.608, 3.808, 12.504], [2.755, 5.634, 14.106], [-3.329, 4.642, 14.122], [1.863, 2.97, 14.099], [-0.726, 3.857, 14.126], [0.205, 6.351, 14.157], [1.019, 4.694, 15.949], [0.15, 2.1, 15.923], [3.613, 3.826, 15.898], [-1.575, 5.556, 15.926], [-2.437, 2.956, 15.966], [-0.694, 3.812, 17.736], [2.764, 5.502, 17.737], [1.879, 2.937, 17.727], [-3.304, 4.733, 17.727], [0.124, 6.466, 17.724], [1.018, 4.694, 19.519], [0.156, 2.1, 19.553], [3.612, 3.828, 19.554], [-1.574, 5.558, 19.537], [-2.439, 2.958, 19.503], [-0.716, 3.842, 21.334], [2.75, 5.572, 21.324], [1.878, 2.965, 21.334], [-3.292, 4.674, 21.35], [0.158, 6.404, 21.331], [1.021, 4.691, 23.139], [0.158, 2.1, 23.134], [3.611, 3.83, 23.133], [-1.57, 5.558, 23.15], [-2.438, 2.957, 23.141]]}}], "notes_on_the_results": {"notes": ["the search could add or remove atoms at the chemical potentials given, as if from a reservoir, and the interface energy includes what that gained; had the two crystals been their only source, with pure elements left over, the same cells would give 1.73 J/m², or less if those elements reacted in turn", "the calculated gap is 0.2 to 0.4 eV narrower than the measured one"]}, "run_times": ["structure search with the learned potential PET-MAD (76 atoms): 634 s on 16 vCPUs (AMD EPYC).", "r²SCAN relaxation in our DFT code (76 atoms): 130 s on 16 vCPUs (AMD EPYC).", "r²SCAN single point in our DFT code (76 atoms): 227 s on 16 vCPUs (AMD EPYC)."]}